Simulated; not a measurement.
{"material": "amorphous Ge₄₅Sb₁₇Se₂₈Te₁₀", "nominal_atomic_percent": {"Ge": 45.0, "Sb": 17.0, "Se": 28.0, "Te": 10.0}, "how_its_cells_were_made": "A learned potential (a NEP) cooled 6 melts of about 100 atoms (starting temperature 1200 K) at 0.7 K/ps, under 0.3 GPa, and another, PET-MAD, annealed them. VASP, in r²SCAN+rVV10 without spin, then relaxed each glass's atoms and volume at 0 K. The melts were cooled under a load, which was chosen to bring six trial glasses near their measured densities. So fast a quench leaves more disorder than a real glass has, and the composition may really crystallise or unmix.", "cell": "Number 2 of 6. One cell's values scatter about the glass's.", "atoms_in_the_cell": {"Ge": 46, "Sb": 18, "Se": 29, "Te": 10}, "structure": {"method": "A learned potential's quench, last relaxed in r²SCAN+rVV10 by our DFT code.", "cubic_cell_side_angstrom": 14.243, "positions_angstrom": {"Ge": [[6.1, 6.09, 2.28], [3.81, 11.68, 11.14], [3.99, 3.25, 12.96], [6.24, 8.48, 8.37], [5.08, 3.61, 8.8], [6.82, 9.46, 11.94], [10.88, 9.48, 4.36], [11.46, 7.29, 9.47], [11.95, 2.58, 10.17], [1.39, 6.86, 11.25], [12.13, 11.05, 12.29], [12.25, 13.34, 5.18], [2.02, 12.56, 12.57], [3.87, 11.13, 1.36], [12.67, 13.57, 11.94], [0.08, 1.65, 0.71], [13.71, 12.46, 1.26], [11.41, 6.09, 1.16], [1.45, 8.65, 4.77], [4.12, 12.35, 8.8], [9.73, 3.02, 13.3], [8.9, 11.1, 5.04], [6.03, 10.94, 7.92], [9.36, 8.9, 0.46], [9.9, 0.14, 7.59], [12.65, 10.87, 2.98], [12.5, 0.07, 0.06], [4.63, 2.81, 5.57], [3.13, 13.3, 0.39], [0.15, 11.15, 13.46], [10.15, 7.82, 2.56], [6.71, 0.29, 7.13], [4.58, 1.63, 10.41], [1.32, 14.06, 1.85], [7.95, 3.16, 11.52], [8.59, 8.15, 9.18], [6.41, 11.45, 5.52], [10.31, 8.3, 7.31], [4.84, 7.23, 4.15], [1.06, 9.06, 0.15], [1.94, 9.84, 8.2], [3.97, 2.68, 2.24], [5.22, 8.09, 10.54], [5.22, 5.57, 10.49], [4.84, 9.72, 4.66], [8.22, 6.72, 3.57]], "Sb": [[10.11, 1.0, 0.83], [13.81, 8.97, 7.34], [1.36, 0.5, 4.4], [6.08, 6.51, 6.51], [10.55, 5.69, 6.62], [2.84, 9.24, 10.73], [0.83, 0.1, 10.99], [13.62, 5.64, 9.86], [9.93, 13.26, 3.81], [6.99, 13.55, 1.78], [13.17, 5.46, 5.38], [8.72, 13.06, 13.73], [9.61, 6.58, 11.32], [7.9, 12.24, 9.25], [10.37, 3.09, 8.04], [9.12, 10.17, 10.79], [0.18, 2.96, 9.13], [0.17, 4.13, 1.78]], "Se": [[13.11, 0.82, 3.77], [5.57, 13.63, 5.01], [5.9, 11.7, 12.25], [7.81, 8.2, 5.47], [3.53, 4.42, 7.16], [10.97, 8.19, 13.08], [7.01, 1.14, 10.79], [0.63, 6.57, 7.73], [10.93, 0.5, 10.75], [1.9, 12.19, 7.96], [3.46, 9.02, 0.32], [2.53, 6.79, 3.69], [13.84, 11.6, 5.04], [0.52, 6.91, 13.48], [2.99, 4.87, 11.16], [7.14, 8.32, 14.01], [12.38, 14.04, 7.44], [5.8, 3.88, 3.52], [4.35, 0.44, 8.18], [8.57, 4.42, 9.56], [8.97, 4.76, 4.8], [6.42, 4.82, 12.45], [3.39, 4.51, 0.71], [9.96, 11.23, 0.9], [6.69, 2.86, 7.03], [9.31, 1.0, 5.31], [3.43, 8.79, 6.6], [9.72, 11.62, 7.32], [6.2, 11.06, 1.87]], "Te": [[13.9, 8.59, 2.35], [2.71, 11.0, 3.77], [13.23, 2.84, 6.58], [13.08, 9.32, 10.22], [1.75, 3.32, 4.01], [5.2, 0.57, 14.17], [11.87, 4.12, 3.15], [8.99, 4.91, 0.68], [11.95, 4.06, 12.35], [1.24, 2.3, 12.69]]}}, "density": {"method": "The volume that VASP's r²SCAN+rVV10 gave after the learned potential's quench.", "known_error": "It was about 4% under the measured density in 32 chalcogenide glasses and films.", "g_per_cm3": 5.23}, "thermal_conductivity": {"method": "Calculated by the harmonic theory of Allen and Feldman, in r²SCAN+rVV10 without spin, by our plane-wave PAW DFT code. That relaxed the cell's atoms again at its volume, to 0.003 eV/Å, and found its force constants by perturbation theory, at 300 eV and Γ. They were interpolated to 4×4×4 wavevectors. The long-ranged forces of the Born charges are left out in this cell, and the levels there are smeared by 0.05 eV. A mode's diffusivity sums its couplings to the others by the heat flux, and we gave that sum's delta function a Gaussian's standard deviation of 0.38 meV, which is four spacings of the lower half of the modes. The modes have Bose–Einstein statistics, and the structure is frozen at every temperature. Anharmonicity, the long free paths of sound waves, any electrons' heat and a film's interfaces are left out.", "known_error": "It usually reads low, and it failed its check on changes. For about 35 chalcogenide glasses and films at room temperature, it gave a median of about 0.75 of the measured value, and 0.6 to 1.15 for eight in ten. Most bulk selenides read about 0.7, as did Ge₂Sb₂Te₅, the best-measured film, while one laboratory's films and two Te-rich glasses mostly read high. It followed the changes among bulk Ge–Ga–Se glasses, but among like tellurides it did worse than assuming none. Other temperatures are unchecked, and many such glasses soften or crystallise below 600 K.", "cautions": ["Some of these results are doubtful; see the notes after them."], "at_300_k_w_per_m_k": 0.188, "along_x_y_and_z_at_300_k_w_per_m_k": [0.172, 0.176, 0.217], "by_temperature_w_per_m_k": {"100 K": 0.172, "150 K": 0.181, "200 K": 0.185, "250 K": 0.187, "300 K": 0.188, "400 K": 0.189, "500 K": 0.19, "600 K": 0.19}, "notes_on_the_results": {"cautions": ["In this cell, some interpolated modes away from Γ are imaginary, and are left out.", "In this cell, halving or doubling the Gaussian changes the value at 300 K by 27%.", "In this cell, halving or doubling the Gaussian changes the value at 100 K by 30%.", "Its response to a field was very uneven, or off by over 10% by the program's estimate, so it was run again without the field."]}}, "run_times": ["r²SCAN+rVV10 relaxation, perturbation theory with a field and Allen–Feldman sums in our DFT code (103 atoms): 1,076 s on 16 vCPUs (AMD EPYC).", "r²SCAN+rVV10 relaxation, perturbation theory and Allen–Feldman sums in our DFT code (103 atoms): 1,029 s on 16 vCPUs (AMD EPYC)."]}